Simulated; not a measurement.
{"formula": "CeO2", "space_group": "Fm-3m", "property": "the gap and the moments in a hybrid functional", "method": {"name": "a hybrid functional, starting from the crystal as relaxed in r²SCAN", "program": "dft", "settings": {"hybrid": "B3LYP"}, "run_in": "B3LYP", "as_run": ["The DFT code calculated the crystal as relaxed in r²SCAN, with no atom moved, in B3LYP, which has 20% exact exchange at every range, with parameters fitted to molecules."], "in_general": "Bands and any moments are made self-consistent in the hybrid from the ground state's magnetic order, with atoms held and without spin–orbit coupling. The less a crystal screens, the more exact exchange it needs. In our tests against 125 nonmagnetic solids' measured gaps, HSE06 was mostly nearer where PBE0 gave under 5 eV, which averaged 0.5 too wide. PBE0 was nearer above. Beyond 6.5 eV both fell short. The DFT code gives the levels and the moments, and our own scripts find the band edges among them."}, "notes": ["The DFT code calculated the crystal as relaxed in r²SCAN, with no atom moved, in B3LYP, which has 20% exact exchange at every range, with parameters fitted to molecules."], "values": {"band_gap_by_B3LYP_in_eV": 3.77}, "structure": {"cell": {"a": 5.438}, "sites": [["Ce", "4a", 0, 0, 0], ["O", "8c", 0.25, 0.25, 0.25]], "relaxed_in": "r²SCAN", "starting_structure": "a measured one from the Crystallography Open Database"}, "notes_on_the_results": {"notes": ["Band gap (B3LYP): 3.77 eV, indirect, from a point near k = (0.53, 0.53, 0) to L. The least direct gap is 3.91 eV, at a point near k = (0.56, 0.56, 0). r²SCAN's own gap is 2.20 eV, and its least direct gap is 2.30 eV. Here k is in the reciprocal axes of the conventional cell."]}, "run_times": {"this_calculation": ["B3LYP single point with band energies (3 atoms, 6×6×6 k-mesh, bands at 4 k-points): 7 s on 16 vCPUs (Intel Xeon)."]}}